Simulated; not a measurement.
{"formula": "Ba13Ca2", "space_group": "P-1", "property": "surface energy and work function", "of": {"face": "(2 1 2)", "termination": "Ba13Ca2, with Ba13Ca2 at 3.54 Å beneath it as cut"}, "method": {"name": "r²SCAN on a slab", "program": "dft"}, "notes": ["The cut breaks 13.8 Ba–Ba (4.31 to 5.03 Å) and 3.0 Ba–Ca (4.19 to 4.29 Å) bonds per nm², for the two new faces together.", "The slab is bare and stoichiometric. A learned potential (PET-OMat) chose its cut and starting positions, from which r²SCAN relaxed it."], "caution": "Some of these results are doubtful; see the notes after them.", "values": {"surface_energy_J_per_m2": null, "work_function_eV": null}, "structure": {"cell": {"a": 8.235, "b": 11.15, "c": 11.314, "alpha": 67.25, "beta": 81.92, "gamma": 83.08}, "sites": [["Ba", "1a", 0, 0, 0], ["Ba", "2i", 0.1374, 0.7818, 0.4723], ["Ba", "2i", 0.1992, 0.1998, 0.2017], ["Ba", "2i", 0.2614, 0.5978, 0.9294], ["Ba", "2i", 0.3313, 1.0071, 0.6619], ["Ba", "2i", 0.3724, 0.411, 0.4041], ["Ba", "2i", 0.4743, 0.7959, 0.1328], ["Ca", "2i", 0.0654, 0.3916, 0.7479]], "relaxed_in": "r²SCAN", "starting_structure": "a calculated one from the Alexandria database", "slab": {"atoms": 45, "thickness_A": 10.6, "surface_cell": {"a": 13.02, "b": 20.74, "gamma": 81.6}}}, "ground_state": {"method": "r²SCAN", "program": "dft", "energy_above_hull_meV_per_atom": 0, "magnetic_order": "ferromagnetic", "kind_of_order_is_decided_in_this_method": false}, "notes_on_the_results": {"notes": ["More than 3.5 Å below the face, neighbouring atoms move 1.3 Å against each other as the slab relaxes, so it may no longer be a piece of this crystal. So its figures are unreliable, and none is given as a value.", "The remaining notes are on the crystal's structure and ground state.", "The magnetic order is undecided, since no order with opposed spins was tried. DFT often gives a metal weak moments that the real one lacks, so this one's may not be real."], "on_the_method": {"known_error": "None applies, since it gives no value."}}, "run_times": {"this_property": ["The learned potential PET-OMat, first guess at the structure, which DFT may not use (15 atoms): 8 s on 4 vCPUs (AMD EPYC).", "The learned potential PET-OMat, screening and relaxations of candidate slabs, 3 runs (at most 96 atoms): from 33 s (1 face) to 5.9 min (20 faces) on 16 vCPUs (AMD EPYC), summing to 7.2 min.", "r²SCAN relaxation in a fixed cell, 3 runs (45 atoms, spin-polarised, cell with vacuum): from 34 min (6 k-points, 9 steps) to 35 min (6 k-points, 12 steps) on 16 vCPUs (Intel Xeon), summing to 1.7 h.", "r²SCAN single point, 5 runs (spin-polarised): from 9.4 min (15 atoms, 266 k-points) to 24 min (45 atoms, 15 k-points, cell with vacuum) on 16 vCPUs (Intel Xeon), summing to 86 min.", "r²SCAN single point (45 atoms, 15 k-points, spin-polarised, cell with vacuum): 44 min on 32 vCPUs (Intel Xeon).", "Together these used 76 vCPU-hours.", "These runs were for 3 cuts of its faces together."]}}